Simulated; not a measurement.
{"formula": "C12H22CdCl2N4S2", "space_group": "P-1", "property": "refractive index and optical absorption", "method": {"name": "r²SCAN+rVV10 by independent particles, moved to HSE06's gap, without excitons, local fields, phonons or spin–orbit coupling", "program": "dft", "known_error": "In our tests on 54 crystals with direct gaps over 1.2 eV, it missed the refractive index measured below the gap by 3% on average, while Abbe numbers were about a quarter too high, and absorption near the edge was often only half the measured."}, "notes": ["Local fields would lower the index and the absorption most for light polarised perpendicular to its chains.", "Coordinates of k are in the reciprocal axes of the conventional cell.", "The remaining notes are on the crystal's structure and ground state.", "The gap in r²SCAN+rVV10 is typically 20 to 30% too narrow, by our tests."], "values": {"refractive_index_at_long_wavelengths": 1.72, "electronic_permittivity": 2.96, "refractive_index_at_589_nm": 1.75, "refractive_index_at_589_nm_by_polarisation": {"at 5° from c": 1.65, "at 32° from b": 1.67, "at 28° from a": 1.92}, "birefringence_at_long_wavelengths": 0.249, "birefringence_at_589_nm": 0.278, "abbe_number": 34, "onset_of_direct_absorption_at_1_per_μm_eV": 5.17, "onset_above_band_gap_eV": 0.17, "onset_of_direct_absorption_at_10_per_μm_eV": 5.4, "direct_absorption_at_589_nm_per_μm": 0, "efficiency_of_an_ideal_solar_cell_0.5_μm_thick_by_direct_absorption_percent": 0.0}, "structure": {"cell": {"a": 5.818, "b": 8.877, "c": 9.074, "alpha": 76.7, "beta": 77.91, "gamma": 88.85}, "sites": [["N", "2i", 0.2577, 0.9516, 0.1688], ["N", "2i", 0.2606, 0.2644, 0.2323], ["H", "2i", 0.0648, 0.5055, 0.748], ["H", "2i", 0.0404, 0.2322, 0.6152], ["H", "2i", 0.1228, 0.7426, 0.5308], ["H", "2i", 0.1098, 0.2337, 0.2004], ["H", "2i", 0.1454, 0.6398, 0.2377], ["H", "2i", 0.2071, 0.078, 0.4247], ["H", "2i", 0.2651, 0.4814, 0.4761], ["H", "2i", 0.2928, 0.4697, 0.0609], ["H", "2i", 0.4113, 0.2226, 0.427], ["H", "2i", 0.4012, 0.2145, 0.1737], ["H", "2i", 0.4693, 0.4626, 0.2], ["Cd", "1a", 0, 0, 0], ["C", "2i", 0.048, 0.2828, 0.4931], ["C", "2i", 0.0929, 0.4584, 0.4518], ["C", "2i", 0.1061, 0.5158, 0.2778], ["C", "2i", 0.2402, 0.2026, 0.4018], ["C", "2i", 0.295, 0.436, 0.1839], ["C", "2i", 0.4297, 0.8801, 0.173], ["S", "2i", 0.3372, 0.2235, 0.8177], ["Cl", "2i", 0.2029, 0.7848, 0.8725]], "relaxed_in": "r²SCAN+rVV10", "starting_structure": "a measured one from the Crystallography Open Database"}, "ground_state": {"method": "r²SCAN+rVV10", "program": "dft", "energy_above_hull_meV_per_atom": 141, "magnetic_order": "none"}, "notes_on_the_results": {"notes": ["Every transition is moved up by 0.77 eV, which makes the least direct gap 5.04 eV, as in HSE06. The band gap in HSE06 is 5.00 eV, and without phonons nothing is absorbed between the two.", "The transition across r²SCAN+rVV10's least direct gap, at the zone-boundary point k = (0, 0, 0.5), is forbidden or nearly so: its Kane energy 2|p|²/m is under 0.01 eV. The first transition at that point whose mean Kane energy is 1 eV or more lies 0.85 eV higher.", "Some polarisation reaches 1 per μm at 5.12 eV, and at 5.45 eV all of them do, a spread of 0.33 eV. The first polarisation lies at 51° from c and the last at 18° from c, 51° apart.", "Up to 12 eV, the mean ε₂, smoothed, has peaks of 2.9 at 6.1 eV, 2.9 at 6.5 eV and 2.3 at 7.1 eV.", "The onsets share the error of HSE06's gap. In our tests on crystals other than halides to which it gave 4 to 6 eV, HSE06 missed 14 measured band gaps by 0.4 eV on average, nearly always too narrow, and 28 edges of absorption by as much, either way."]}, "run_times": {"this_property": ["HSE06 single point with band energies (43 atoms, 18 k-points, bands at 6 k-points): 36 s on 16 vCPUs (AMD EPYC).", "r²SCAN+rVV10 single point with independent-particle optics, 2 runs (43 atoms, 45 k-points): 18 s (1 k-point for the optics, 66 empty bands) and 4.8 min (107 empty bands) on 16 vCPUs (AMD EPYC).", "Together these used 91 vCPU-minutes."]}}